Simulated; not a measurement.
{"title": "Selective deposition: Ru(tmm)(CO)₃ [tricarbonyl(trimethylenemethane)ruthenium] on a layer of the inhibitor SiMe₃(NMe₂) [(dimethylamino)trimethylsilane] on dried amorphous SiO₂, with strained, exposed Si and 1.4 free OH per nm²", "layer": {"each_molecule_binds_by": "SiMe₃(NMe₂) → SiC₃H₉* + C₂H₆N*", "molecules_in_the_full_cell": 1, "molecules_per_nm2": 0.7, "note": "The layer is taken as given here, whether or not it would form and last at a process's temperature."}, "notation": "A star marks what is bound to the surface, and an inhibitor's group is written as its formula in square brackets.", "series": [{"series": "Selective deposition: Ru(tmm)(CO)₃ [tricarbonyl(trimethylenemethane)ruthenium] on a layer of SiMe₃(NMe₂) [(dimethylamino)trimethylsilane] on each surface", "what_changes": "the surface"}, {"series": "Selective deposition: each precursor on a layer of SiMe₃(NMe₂) [(dimethylamino)trimethylsilane] on dried amorphous SiO₂, with strained, exposed Si and 1.4 free OH per nm²", "what_changes": "the precursor"}, {"series": "Selective deposition: Ru(tmm)(CO)₃ [tricarbonyl(trimethylenemethane)ruthenium] on a layer of each inhibitor on dried amorphous SiO₂, with strained, exposed Si and 1.4 free OH per nm²", "what_changes": "the inhibitor"}], "method": {"slab": "The slab was cut from a glass that the learned potential PET-MAD-S 1.6 quenched from the melt, and that r²SCAN+rVV10 relaxed to zero stress. Its lower part is held, and the cut bonds there are capped with H or OH. That potential chose which silanols to condense, and annealed the top, and r²SCAN+rVV10 then chose among several forms. Learned potentials proposed the layer's packing. For this record DFT relaxed all but the 34 held atoms of the slab's 117 (Si₃₀C₅H₂₃NO₅₈), in a periodic cell of 12.05 by 12.04 Å at 91° (1.45 nm²) that is 27.5 Å high.", "dft": "Plane-wave PAW DFT, with a cutoff of 540 eV (around which the plane waves fade out), the Γ point alone, Gaussian smearing of 0.01 eV and a dipole correction. Each gas is one molecule in a box, at the same cutoff. Structures were converged on r²SCAN+rVV10's own forces, to 0.05 eV/Å, or at worst 0.1, unless a doubt says otherwise, by our optimiser, in which a learned potential only chooses the next point. Each energy is then a single point with a search for lower electronic states, magnetic ones included. The values in HSE06-D3(BJ), optB88-vdW, rev-vdW-DF2 and ωB97M-V are such single points on r²SCAN+rVV10's structures, and not those methods' own minima or saddles.", "search": "The structures were proposed by the potential PET-MAD (PET-MAD-S 1.6, learned from r²SCAN without spin), with D3(BJ) added. For binding, the whole precursor was dropped on the layer from up to 32 starts, and the lowest were briefly annealed with the layer. A reaction's own start counts as bound too, unless the potential's way in to it has a hump that would hinder it. A lower start behind such a hump is noted, or listed as a reaction if it binds by over 1.8 eV. Each search's energies count from the lowest, in DFT, of a few forms of the layer alone, among them any lower one that it had itself made. These reactions were searched, unless a note says otherwise: the sort that is fastest on the clean face and up to two others, at the roomiest places that the layer leaves, and the likeliest of a few sorts of attack on the inhibitor. For each, the precursor was lowered into the layer from up to 32 starts, held with its bonds half made, and annealed. The lowest structures were climbed to saddles, or scanned along those bonds. Where the top was low, the precursor was also drawn back out by stages, to look for a higher point on its way in. DFT then converged the best path's top and its products, but didn't follow the path between them. A saddle has a negative curvature in DFT along the reacting bonds, and may have soft unstable motions besides. Where none was reached, the top is a structure that springs held, without the springs' energy, which can lie above or below the true saddle. Where the way in has a top too, the values are for the one whose free energy at 500 K is estimated to be higher, and each rate takes whichever is higher by its own method and temperature. A second learned potential also annealed some of the best structures, and its structure is used where DFT found that clearly lower. A lower pose or path, or another reaction altogether, may exist.", "states": "All of these are r²SCAN+rVV10's, unless a key names another method. An atom's number is its place in the cell, and a bonded neighbour is any atom within about 1.3 times the sum of the covalent radii, which at a saddle can be a mere contact. Energies count from the surface before the step, with any arriving gas far away. A slab's gap and edges are those of the whole thin slab at its k-points, surface states and underside included, so they aren't the material's own. The dipole is the whole cell's, and is positive where its positive end is on top. The room above a site is the mean distance to the inhibitors' nearest heavy atom from points 1.5, 3 and 4.5 Å above it, each counted up to 6 Å. Positions are those of the precursor and the atoms that hold it, with the vacuum along +z.", "rates": "Rates are by transition-state theory, from each named method's energies on r²SCAN+rVV10's structures, with a value for each temperature. The spread is the range of the methods' logarithms. rev-vdW-DF2 and optB88-vdW are close kin, so their agreement shows little. Gases are ideal, with their translation, rigid rotation, symmetry number and spin. Calculated vibrations are r²SCAN+rVV10's harmonic ones, of the whole molecule and of the surface's light atoms that it engages. A small imaginary one counts as real, and any under 50 cm⁻¹ is raised to that. Estimated vibrations come from a rule of ours, which turns a gas's rigid motions into soft vibrations and is fitted to calculated ones, so their prefactors are only typical ones. On 919 calculated states, most of them outside that fit, it misses the free energy's thermal part by 12% on average (about 13-fold in a rate at 280 °C), and by far more with bulky ligands, so it's shifted to match a like calculated state where there is one. For a bulky precursor that is bonded or reacting on an insulator's layer, that shift instead comes from fits of ours to how tightly its structure is held, made on about 4,000 calculated states. With each face left out in turn, they miss those states' thermal part by 5% on average (about threefold in a rate at 250 °C). They're less sure in the most crowded states, and at a top that is no saddle. Every site is taken to cover 0.2 nm², to match the calculated one, to ignore its neighbours and to trap each molecule that strikes it while it's empty. Desorption follows from that by detailed balance. “At once” marks a constant over kT/h, about 10¹³ s⁻¹, where this theory fails and no spread is given. A reaction's rate is how fast an unreacted site is converted for good, if that were its only reaction. A product can fall back until its by-product leaves, or until a further step uses it up, which is assumed to take a second. Only the time that a site spends unreacted is counted, so a rate can exceed that step's. The rate includes the wait for a molecule, so it can't exceed the collisions, and methods that all reach that limit may still differ on the barrier. Tunnelling, other conformers and a weakly bound molecule's free gliding are left out, so the spread isn't the whole error. These are single steps on an ideal face, and not rates of growth."}, "known_errors": ["This method's transition states missed our check against measurements: r²SCAN+rVV10 put 18 of 19, mostly of small molecules on silicon and metals, lower against the gas than experiments do, and was off by 0.38 eV on average (76% of their mean size, or 3.7 decades in a rate at 250 °C), and rev-vdW-DF2 by 0.30 eV (59%). A second check judged r²SCAN+rVV10's mean errors by pass marks that we fixed beforehand. Its measurements are mostly of small molecules, and its desorptions mostly of weakly bound ones, near 200 K. The 55 free-energy barriers to desorption from metals were 22% off, mostly too high, which passes, but is no better than guessing one value for all (rev-vdW-DF2 was 30% off, mostly too low, and misses). Without Au and Ag r²SCAN+rVV10's error is 32%, which would miss. The 31 on bare oxides and graphite were 18% off, which passes (rev-vdW-DF2 was 29% off, and misses). The 20 prefactors of desorption were 1.5 decades off, mostly too high, which only just passes, but is no better than guessing one value for all. The 16 free-energy barriers to a first reaction on metals were 26% off, mostly too low, which misses (rev-vdW-DF2 was 26% off, mostly too low, and misses). The 14 free-energy barriers to a layer's decomposition on metals were 51% off, mostly too high, which misses, and is no better than guessing one value for all (rev-vdW-DF2 was 50% off, and misses). The worst was four times too high, in a perfect layer that left its fragments no free site, and 3 more layers gave no value. The 10 chances that a precursor reacts at a collision were 4.2 decades off, too high in 8, which misses, and is no better than guessing one value for all (rev-vdW-DF2 was 4.0 decades off, too high in 8, and misses). About half of those references are our estimates from the dose that saturates a face, whereas the calculation is for its best site. The 12 chances that H₂ or CH₄ reacts at a collision with a metal were 1.6 decades off, too high in 12, which passes (rev-vdW-DF2 was 1.0 decades off, too high in 10, and passes). The 43 full layers' densities were 27% off, which misses. On metals the outcome was right for 42 of 43 molecules that react on heating, and 18 of 27 that leave whole, which misses. Another 5 of its slowest cases hadn't ended. No rate was checked for a precursor of Mo, Ru or Hf, on a native oxide, or for any precursor on a layer.", "The layer is one packing in a small periodic cell, on an ideal slab, and a missing molecule repeats in every cell. A real layer has a range of gaps, and boundaries and dirt, and can spread aside to make room. A co-reactant can also change it, as by hydrolysing a silane's remaining ligands. So these numbers don't say whether a real film grows. No barrier in a layer has been checked against a measurement.", "Forty cases on layers were searched again, from another seed and with twice the effort. In r²SCAN+rVV10, 76 bound states moved by 0.06 eV on average (5% of the binding), and three were lower by 0.2 to 0.9 eV. 126 reactions' tops moved by 0.15 eV (13% of their mean distance from the gas's level): 12 were lower by 0.2 to 1.3 eV, and 14 higher by 0.2 to 1.0. So the fastest rate at 250 °C moved over a hundredfold on 17 of 75 faces. Both searches share their potentials and their rules for sites, and can miss the same path.", "Outside the rates, energies are electronic ones, extrapolated to no smearing, with no zero-point, thermal or entropy terms and no spin–orbit coupling. They hold for this slab and coverage, and the slab's size wasn't varied for this case.", "These are calculated steps on ideal slabs, and no forecast of whether or where a film grows, even where the methods agree. A rule that we built on such steps called 22 of 50 published cases of selective deposition rightly (44%), where always saying “no selectivity” gets 25.", "The dried SiO₂ slab isn't in its lowest form. The values here count from the slab as it was prepared, unless they say otherwise."], "doubts": ["This is one patch of 1.5 nm² of one glass, whose sites differ from each other and from other patches'. It has strained small rings, and hollows about 5 Å deep. Its two silanols are a vicinal pair, with no hydrogen bond. One top Si is strongly flattened, and may be unusually reactive."], "on_the_full_layer": {"the_layer_alone": {"room_above_the_roomiest_site_Å": 4.7, "gap_eV": {"r²SCAN+rVV10": 4.19, "HSE06-D3(BJ)": 5.1}, "band_edges_from_the_vacuum_eV": {"r²SCAN+rVV10": {"highest_filled": -5.61, "lowest_empty": -1.42}, "HSE06-D3(BJ)": {"highest_filled": -6.32, "lowest_empty": -1.22}}, "dipole_e_Å": 0.05}, "binding": {"value": {"quantity": "adsorption energy of the whole precursor, which is negative where it binds", "eV": {"r²SCAN+rVV10": -0.75, "HSE06-D3(BJ)": -0.78, "optB88-vdW": -0.94, "rev-vdW-DF2": -0.59, "ωB97M-V": -0.8}, "agreement": "The slab's 5 methods with dispersion agree on the sign, and span 0.35 eV, or 47% of r²SCAN+rVV10's value."}, "held_by": "no bond or hydrogen bond, going by distances", "shortest_distances_Å": {"its H to the face's Si": 2.91}, "height_of_its_Ru_above_the_undisturbed_layer's_highest_heavy_atom_Å": -1.0, "bader_charge_of_the_bound_molecule_e": -0.01}, "reactions": [{"sort": "addition of the face's O–H to its tmm ligand and its Ru", "equation": "O–H* + Ru(tmm)(CO)₃ → O–Ru(CO)₃(tmm·H)*"}, {"sort": "loss of its CO to the gas", "equation": "Ru(tmm)(CO)₃ → Ru(tmm)(CO)₂* + CO", "outcome": "DFT converged a saddle, which in the learned potential leads from the whole precursor to the products. On the way in between the inhibitors, the potential found no hump that lay above both its own top of the reaction and a level 1.1 eV under the gas.", "values": [{"quantity": "energy of the saddle, from the layer and the gas apart", "eV": {"r²SCAN+rVV10": 0.88, "HSE06-D3(BJ)": 0.86, "optB88-vdW": 0.56, "rev-vdW-DF2": 0.98, "ωB97M-V": 0.69}, "agreement": "The slab's 5 methods with dispersion agree on the sign, and span 0.42 eV, or 48% of r²SCAN+rVV10's value."}, {"quantity": "barrier, from the bound precursor to the saddle", "eV": {"r²SCAN+rVV10": 1.63, "HSE06-D3(BJ)": 1.65, "optB88-vdW": 1.5, "rev-vdW-DF2": 1.56, "ωB97M-V": 1.49}, "agreement": "The slab's 5 methods with dispersion span 0.16 eV, or 10% of r²SCAN+rVV10's value."}, {"quantity": "that top less the same reaction's on the clean face, each from its own reactants apart, in its own cell and at its own best site, which needn't be the same one", "eV": {"r²SCAN+rVV10": -0.26, "HSE06-D3(BJ)": -0.29, "optB88-vdW": -0.42, "rev-vdW-DF2": -0.31, "ωB97M-V": -0.3}, "agreement": "The slab's 5 methods with dispersion agree on the sign, and span 0.16 eV, or 62% of r²SCAN+rVV10's value."}, {"quantity": "reaction energy with all the products on the surface, from the layer and the gas apart", "eV": {"r²SCAN+rVV10": 0.64, "HSE06-D3(BJ)": 0.59, "optB88-vdW": 0.35, "rev-vdW-DF2": 0.77, "ωB97M-V": 0.32}, "agreement": "The slab's 5 methods with dispersion agree on the sign, and span 0.45 eV, or 70% of r²SCAN+rVV10's value."}, {"quantity": "reaction energy with its last product in the gas, from the layer and the gas apart", "eV": {"r²SCAN+rVV10": 0.89, "HSE06-D3(BJ)": 0.76, "optB88-vdW": 0.62, "rev-vdW-DF2": 0.94, "ωB97M-V": 0.53}, "agreement": "The slab's 5 methods with dispersion agree on the sign, and span 0.41 eV, or 46% of r²SCAN+rVV10's value."}], "states": [{"state": "the reaction's top", "energy_eV": 0.88, "lengths_Å": {"Ru118–O94": 2.71, "Ru118–C131": 2.69}, "height_of_its_Ru_above_the_undisturbed_layer's_highest_heavy_atom_Å": -0.9, "bonded_neighbours_Å": {"O94": "H95 0.97, Si79 1.63", "Ru118": "C133 1.88, C129 1.89, C120 2.06, C121 2.13, C119 2.28, C122 2.29", "C131": "O132 1.13"}, "bader_charges_e": {"O94": -1.45, "Ru118": 0.88, "C131": 1.1}, "gap_eV": {"r²SCAN+rVV10": 3.0, "HSE06-D3(BJ)": 3.9}, "dipole_e_Å": -0.22}, {"state": "the products on the surface", "energy_eV": 0.64, "lengths_Å": {"Ru118–O94": 2.37, "Ru118–C131": 3.55}, "height_of_its_Ru_above_the_undisturbed_layer's_highest_heavy_atom_Å": -0.9, "bonded_neighbours_Å": {"O94": "H95 0.98, Si79 1.65, Ru118 2.37", "Ru118": "C133 1.88, C129 1.89, C120 2.07, C121 2.14, C119 2.28, C122 2.28, O94 2.37", "C131": "O132 1.13"}, "bader_charges_e": {"O94": -1.45, "Ru118": 0.89, "C131": 1.18}, "gap_eV": {"r²SCAN+rVV10": 3.54, "HSE06-D3(BJ)": 4.5}, "dipole_e_Å": -0.33}, {"state": "the surface without what leaves", "energy_eV": 0.89, "lengths_Å": {"Ru118–O94": 2.35}, "height_of_its_Ru_above_the_undisturbed_layer's_highest_heavy_atom_Å": -0.8, "bonded_neighbours_Å": {"O94": "H95 0.96, Si79 1.65, Ru118 2.35", "Ru118": "C133 1.88, C129 1.89, C120 2.07, C121 2.14, C122 2.26, C119 2.28, O94 2.35"}, "bader_charges_e": {"O94": -1.42, "Ru118": 0.89}, "gap_eV": {"r²SCAN+rVV10": 3.63, "HSE06-D3(BJ)": 4.57}, "dipole_e_Å": -0.38}]}, {"sort": "an attack at a lone pair of the inhibitor's N", "equation": "[C₂H₆N]* + Ru(tmm)(CO)₃ → [C₂H₆N]Ru(tmm)(CO)₂* + CO"}], "rates": {"celsius": [150, 250, 350], "gas_pressure_Pa": 10, "log10_collisions_with_a_site_per_second": [4.2, 4.2, 4.1], "the_whole_molecule": {"vibrations": "estimated", "entropy_of_adsorption_J_per_mol_K_at_250_C_and_1_bar": -184, "desorption": {"log10_prefactor_per_second_at_250_C": 17.6, "arrhenius_activation_energy_eV_at_250_C": {"r²SCAN+rVV10": 0.64, "rev-vdW-DF2": 0.47, "optB88-vdW": 0.83, "HSE06-D3(BJ)": 0.67, "ωB97M-V": 0.69}, "log10_rate_constant_per_second": {"r²SCAN+rVV10": [9.9, 11.4, 12.4], "rev-vdW-DF2": [11.9, 13.0, "at once"], "optB88-vdW": [7.7, 9.6, 10.9], "HSE06-D3(BJ)": [9.5, 11.1, 12.1], "ωB97M-V": [9.3, 10.9, 12.0], "spread": [4.2, 3.4, null]}}, "log10_share_of_sites_taken_if_it_did_not_react": {"r²SCAN+rVV10": [-5.7, -7.3, -8.3], "rev-vdW-DF2": [-7.7, -8.8, -9.6], "optB88-vdW": [-3.5, -5.4, -6.7], "HSE06-D3(BJ)": [-5.3, -6.9, -8.0], "ωB97M-V": [-5.1, -6.7, -7.8], "spread": [4.2, 3.4, 2.9]}}, "reactions": [{"equation": "O–H* + Ru(tmm)(CO)₃ → O–Ru(CO)₃(tmm·H)*"}, {"equation": "Ru(tmm)(CO)₃ → Ru(tmm)(CO)₂* + CO", "vibrations": "estimated", "over_its_transition_state_from_the_bound_molecule": {"log10_prefactor_per_second_at_250_C": 12.8, "log10_rate_constant_per_second": {"r²SCAN+rVV10": [-6.2, -2.6, -0.1], "rev-vdW-DF2": [-5.4, -1.9, 0.4], "optB88-vdW": [-4.7, -1.4, 0.9], "HSE06-D3(BJ)": [-6.4, -2.7, -0.2], "ωB97M-V": [-4.6, -1.3, 1.0], "spread": [1.8, 1.4, 1.2]}}, "log10_rate_per_site_per_second_if_it_were_the_only_reaction": {"r²SCAN+rVV10": [-12.0, -9.9, -8.4], "rev-vdW-DF2": [-13.1, -10.8, -9.1], "optB88-vdW": [-8.2, -6.8, -5.8], "HSE06-D3(BJ)": [-11.7, -9.7, -8.2], "ωB97M-V": [-9.7, -8.0, -6.8], "spread": [4.9, 4.0, 3.3]}}, {"equation": "[C₂H₆N]* + Ru(tmm)(CO)₃ → [C₂H₆N]Ru(tmm)(CO)₂* + CO, where the inhibitor's group is in square brackets", "vibrations": "estimated", "over_its_transition_state_from_the_bound_molecule": {"log10_prefactor_per_second_at_250_C": 13.8, "log10_rate_constant_per_second": {"r²SCAN+rVV10": [-13.3, -8.2, -4.6], "rev-vdW-DF2": [-11.5, -6.7, -3.4], "optB88-vdW": [-13.1, -8.0, -4.5], "HSE06-D3(BJ)": [-13.3, -8.1, -4.6], "ωB97M-V": [-12.1, -7.1, -3.8], "spread": [1.8, 1.5, 1.2]}}, "log10_rate_per_site_per_second_if_it_were_the_only_reaction": {"r²SCAN+rVV10": [-19.1, -15.4, -12.9], "rev-vdW-DF2": [-19.1, -15.5, -13.0], "optB88-vdW": [-16.6, -13.4, -11.2], "HSE06-D3(BJ)": [-18.6, -15.0, -12.6], "ωB97M-V": [-17.2, -13.9, -11.6], "spread": [2.5, 2.1, 1.8]}}]}}, "run_times": ["annealing of the layer with the learned potential PET-MAD and D3(BJ) (117 atoms): 279 s on 16 vCPUs (Intel Xeon).", "search for the precursor's poses on the layer with the learned potential PET-MAD and D3(BJ) (134 atoms): 716 s on 16 vCPUs (AMD EPYC).", "search for the precursor's reaction in the layer with the learned potential PET-MAD and D3(BJ), 3 runs (134 atoms): 1,748 to 3,516 s each on 16 vCPUs (AMD EPYC, Intel Xeon).", "r²SCAN+rVV10 relaxation of a molecule in the DFT code, with the learned potential PET-MAD choosing the steps, 2 runs (2 to 17 atoms): 14 to 42 s each on 8 vCPUs (AMD EPYC).", "r²SCAN+rVV10 single point of a molecule in the DFT code, with a search for lower electronic states, 2 runs (2 to 17 atoms): 18 to 45 s each on 8 vCPUs (AMD EPYC).", "r²SCAN+rVV10 relaxation, with the learned potential PET-MAD choosing the steps, 11 runs (117 to 134 atoms): 40 to 144 s each on 16 vCPUs (AMD EPYC, Intel Xeon).", "anneals by molecular dynamics, and relaxations with a learned potential, and not DFT, 5 runs (134 atoms): 119 to 188 s each on one shared H100.", "r²SCAN+rVV10 single point, with a search for lower electronic states, 10 runs (117 to 134 atoms): 90 to 383 s each on 16 vCPUs (AMD EPYC, Intel Xeon).", "r²SCAN+rVV10 search for a saddle in the DFT code, with the learned potential PET-MAD choosing the steps, 4 runs (134 atoms): 123 to 732 s each on 16 vCPUs (AMD EPYC, Intel Xeon).", "rev-vdW-DF2 single point, with a search for lower electronic states (117 atoms): 69 s on 16 vCPUs (AMD EPYC).", "optB88-vdW single point, with a search for lower electronic states (117 atoms): 40 s on 16 vCPUs (AMD EPYC).", "HSE06-D3(BJ) single point, with a search for lower electronic states (117 atoms): 648 s on 16 vCPUs (Intel Xeon).", "ωB97M-V single point, with a search for lower electronic states (117 atoms): 497 s on 16 vCPUs (AMD EPYC).", "rev-vdW-DF2 single point of a molecule in the DFT code, with a search for lower electronic states, 2 runs (2 to 17 atoms): 12 to 36 s each on 8 vCPUs (AMD EPYC).", "optB88-vdW single point of a molecule in the DFT code, with a search for lower electronic states, 2 runs (2 to 17 atoms): 10 to 38 s each on 8 vCPUs (AMD EPYC).", "HSE06-D3(BJ) single point of a molecule in the DFT code, with a search for lower electronic states (17 atoms): 16 s on one H200.", "ωB97M-V single point of a molecule in the DFT code, with a search for lower electronic states (17 atoms): 24 s on one H200.", "HSE06-D3(BJ) single point of a molecule in the DFT code, with a search for lower electronic states (2 atoms): 11 s on 8 vCPUs (AMD EPYC).", "ωB97M-V single point of a molecule in the DFT code, with a search for lower electronic states (2 atoms): 28 s on 8 vCPUs (AMD EPYC).", "rev-vdW-DF2 single points on 9 structures in the DFT code, with a search for lower electronic states (134 atoms): 1,164 s on 16 vCPUs (Intel Xeon).", "optB88-vdW single points on 9 structures in the DFT code, with a search for lower electronic states (134 atoms): 1,974 s on 16 vCPUs (Intel Xeon).", "HSE06-D3(BJ) single points on 9 structures in the DFT code, with a search for lower electronic states (134 atoms): 3,437 s on 16 vCPUs (Intel Xeon).", "ωB97M-V single points on 9 structures in the DFT code, with a search for lower electronic states (134 atoms): 19,450 s on 16 vCPUs (Intel Xeon).", "r²SCAN+rVV10 force constants by finite differences in the DFT code, 3 runs (117 to 134 atoms): 180 to 1,799 s each on 16 vCPUs (AMD EPYC, Intel Xeon).", "r²SCAN+rVV10 force constants by finite differences in the DFT code (17 atoms): 810 s on 8 vCPUs (AMD EPYC)."]}